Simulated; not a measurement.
{"formula": "Ca3CoO6", "space_group": "C2", "property": "Bader charges", "method": {"name": "r²SCAN+U (U = 2.3 eV on Co), with Bader's analysis of the density", "program": "our DFT code", "known_error": "In our tests on over 100 crystals, our DFT code's and VASP's mean charges of an element differed by 0.01 e in the median, and by about 0.3 e at most, in perchlorates, where our DFT code's match a calculation with all the electrons."}, "notes": ["Sites are numbered by element in the order of the structure's list, and are given only where an element's atoms differ by 0.05 e or more.", "A Bader charge is not an oxidation state: in a salt it's usually smaller, and in an alloy it also counts how the atoms share the space.", "Our own script averages the atoms' charges, and gives any maximum of the density on a bond between two like atoms of a non-metal or metalloid to those atoms.", "The remaining notes are on the crystal's structure and ground state.", "In our tests on oxides, the gap in r²SCAN with a U missed measured ones by 0.5 eV on average, and was about as often too wide as too narrow.", "r²SCAN+U can choose the wrong magnetic order, or give one to a crystal that really has none."], "caution": "The crystal's structure or ground state is in some doubt; see the notes after the results.", "structure": {"cell": {"a": 15.101, "b": 8.778, "c": 9.126, "beta": 123.79}, "sites": [["Ca", "2a", 0, 0, 0], ["Ca", "2b", 0, 0.4849, 0.5], ["Ca", "4c", 0.075, 0.6709, 0.2473], ["Ca", "4c", 0.0755, 0.1748, 0.7494], ["Ca", "4c", 0.1721, 0.0254, 0.4953], ["Ca", "4c", 0.1792, 0.527, 0.0037], ["Ca", "4c", 0.2469, 0.697, 0.7474], ["Co", "4c", 0.1249, 0.8441, 0.8819], ["Co", "4c", 0.1322, 0.3481, 0.3815], ["O", "4c", 0.007, 0.9178, 0.2647], ["O", "4c", 0.0155, 0.4242, 0.7782], ["O", "4c", 0.0831, 0.6613, 0.7326], ["O", "4c", 0.0862, 0.188, 0.2328], ["O", "4c", 0.0898, 0.2457, 0.5118], ["O", "4c", 0.0903, 0.7488, 0.0177], ["O", "4c", 0.1549, 0.9439, 0.7213], ["O", "4c", 0.1608, 0.0244, 0.0124], ["O", "4c", 0.1605, 0.5136, 0.5092], ["O", "4c", 0.1694, 0.4514, 0.2358], ["O", "4c", 0.2336, 0.7734, 0.485], ["O", "4c", 0.2413, 0.2813, 0.9931]], "relaxed_in": "r²SCAN+U (U = 2.3 eV on Co)", "starting_structure": "a calculated one from the Materials Project"}, "values": {"mean_charges_e": {"Ca": 1.59, "Co": 1.74, "O": -1.08}, "charges_of_unlike_sites_e": {"O1": -1.07, "O2": -0.99, "O3": -1.08, "O4": -1.09, "O5": -1.17, "O6": -1.11, "O7": -0.99, "O8": -1.16, "O9": -1.07, "O10": -1.07, "O11": -1.12, "O12": -1.09}, "mean_basin_volumes_Å3": {"Ca": 11.5, "Co": 6.3, "O": 14.2}}, "ground_state": {"method": "r²SCAN+U", "program": "our DFT code", "energy_above_hull_meV_per_atom": 168, "magnetic_order": "ferromagnetic", "kind_of_order_is_decided_in_this_method": false}, "notes_on_the_results": {"notes": ["The remaining notes are on the crystal's structure and ground state.", "The magnetic order is undecided, since the lowest states are too close to rank with confidence.", "The gap depends on the order: in r²SCAN+U and on the same k-points, another state, with opposed spins and no net moment, has a gap that is 0.06 eV wider."]}, "run_times": {"this_property": ["Our DFT code, r²SCAN+U single point with Bader charges (40 atoms, 96 k-points, spin-polarised): 5.2 min on 16 vCPUs (AMD EPYC)."]}}